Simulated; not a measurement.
{"formula": "EuCo2(AsO4)2", "space_group": "R-3", "property": "plasma frequency and Fermi velocity", "method": {"name": "r²SCAN+U (U = 2.3 eV on Co)", "program": "The DFT code and BoltzTraP2 26.3.1", "known_error": "In our tests on 28 metals, its plasma frequencies missed the measured ones by 13% in the median and were mostly too high, most of all in the magnets Fe and FeSn, at 1.7 and 2.6 times the measured."}, "notes": ["BoltzTraP2 interpolated the bands from 672 irreducible k-points. The sums over the Fermi surface are at 300 K, without spin–orbit coupling. The plasma frequency is Drude's, unscreened. All electrons are taken to have one mean free path λ, which isn't calculated. Correlations that make electrons heavier are left out.", "These figures depend on the U, and this method can leave a real Mott insulator metallic.", "These are the figures of the magnetic order that is given, and can change much with that order.", "The remaining notes are on the crystal's structure and ground state.", "r²SCAN can make the volume of a compound of divalent Eu 5% too small.", "Going by its formulas, the lowest mixture of competing phases holds more trivalent Eu than the crystal does. r²SCAN binds that ion too weakly, and so puts the crystal too low against that mixture, by up to about 50 meV per atom.", "r²SCAN+U can choose the wrong magnetic order, or give one to a crystal that really has none."], "caution": "Some of these results are doubtful; see the notes after them.", "structure": {"cell": {"a": 4.996, "c": 21.935}, "sites": [["Eu", "3a", 0, 0, 0], ["Co", "6c", 0, 0, 0.1725], ["As", "6c", 0, 0, 0.4195], ["O", "6c", 0, 0, 0.344], ["O", "18f", 0.0012, 0.3524, 0.7775]], "relaxed_in": "r²SCAN+U (U = 2.3 eV on Co)", "starting_structure": "a calculated one from the Open Quantum Materials Database"}, "values": {"plasma_frequency_eV": 0.45, "rms_fermi_velocity_1e5_m_per_s": 1.36, "resistivity_times_mean_free_path_1e-16_ohm_m2": 662, "lowest_plasma_frequency_eV": 0.41, "highest_plasma_frequency_eV": 0.48, "resistivity_times_mean_free_path_along_best_axis_1e-16_ohm_m2": 573, "resistivity_times_mean_free_path_along_worst_axis_1e-16_ohm_m2": 963, "spin_polarisation_of_current_percent": -60}, "ground_state": {"method": "r²SCAN+U", "program": "dft", "energy_above_hull_meV_per_atom": 62, "magnetic_order": "ferrimagnetic", "kind_of_order_is_decided_in_this_method": false}, "notes_on_the_results": {"notes": ["The plasma frequency is 0.48 eV in the ab plane and 0.41 along c, with a root mean square of 0.45.", "The resistivity times λ is 573 × 10⁻¹⁶ Ω m² in the ab plane and 963 along c, with a harmonic mean of 662.", "The mean plasma frequency is 0.20 eV for the majority spin and 0.41 eV for the minority spin, which add in squares. In these sums the two spins have 0.05 and 0.01 states per eV and atom, with root-mean-square velocities of 0.64 and 3.90 × 10⁵ m/s. With one relaxation time, the current's spin polarisation is 60%, in favour of the minority spin.", "r²SCAN+U puts europium's filled 4f states too high, so the real crystal may be a semiconductor, with no Fermi surface.", "In this method it has few carriers, whose number rests on a slight overlap of the bands, so these figures are only rough.", "The remaining notes are on the crystal's structure and ground state.", "Another structure of this formula, one built by analogy in space group P-1, lies 25 meV per atom below the crystal.", "The magnetic order is undecided, since the lowest states are too close to rank with confidence.", "The Co ions lie on a symmetry axis and, by a rough count from the net moment, may have their d level partly filled. Uniform strains that split it led to no clearly lower state, but no run started from a Jahn–Teller distortion that alternates from ion to ion. So r²SCAN+U could have missed a gap that needs such a distortion, or an order of the orbitals or charges.", "r²SCAN puts europium's filled 4f states too high, which often closes a gap, and then makes its magnetic order unreliable. In that functional the crystal's electrons nearly fill whole bands, so the real one may well be a semiconductor."]}, "run_times": {"this_property": ["r²SCAN+U single point with band energies, 6 runs (13 atoms, 784 k-points, spin-polarised): from 39 s (bands at 86 k-points) to 77 s (bands at 320 k-points) on 16 vCPUs (Intel Xeon), summing to 5.5 min.", "BoltzTraP2, band interpolation and Boltzmann transport, 3 runs (13 atoms, 11 bands): from 7 s (222 irreducible k-points) to 9 s (672 irreducible k-points) on 4 vCPUs (AMD EPYC), summing to 24 s.", "Together these used 90 vCPU-minutes."]}}